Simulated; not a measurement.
{"formula": "Rh3PdAl4", "space_group": "P4/mmm", "property": "Bader charges", "method": {"name": "r²SCAN, with Bader's analysis of the density", "program": "our DFT code", "known_error": "In our tests on over 100 crystals, our DFT code's and VASP's mean charges of an element differed by 0.01 e in the median, and by about 0.3 e at most, in perchlorates, where our DFT code's match a calculation with all the electrons."}, "notes": ["Sites are numbered by element in the order of the structure's list, and are given only where an element's atoms differ by 0.05 e or more.", "A Bader charge is not an oxidation state: in a salt it's usually smaller, and in an alloy it also counts how the atoms share the space.", "Our own script averages the atoms' charges, and gives any maximum of the density on a bond between two like atoms of a non-metal or metalloid to those atoms.", "Electrons between the atoms, as in an electride, count as an atom's unless the density has a maximum there."], "structure": {"cell": {"a": 2.947, "c": 12.417}, "sites": [["Rh", "1a", 0, 0, 0], ["Rh", "2g", 0, 0, 0.2445], ["Pd", "1b", 0, 0, 0.5], ["Al", "2h", 0.5, 0.5, 0.1224], ["Al", "2h", 0.5, 0.5, 0.3679]], "relaxed_in": "r²SCAN", "starting_structure": "a calculated one from the Alexandria database"}, "values": {"mean_charges_e": {"Rh": -2.15, "Pd": -1.65, "Al": 2.02}, "charges_of_unlike_sites_e": {"Rh1": -2.09, "Rh2": -2.18, "Al1": 2.09, "Al2": 1.96}, "mean_basin_volumes_Å3": {"Rh": 21.7, "Pd": 21.0, "Al": 5.4}}, "ground_state": {"method": "r²SCAN", "program": "our DFT code", "energy_above_hull_meV_per_atom": 24, "magnetic_order": "none"}, "run_times": {"this_property": ["Our DFT code, r²SCAN single point with Bader charges (8 atoms, 864 k-points): 23 s on 4 vCPUs (AMD EPYC)."]}}